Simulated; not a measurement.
{"step": "cyclo[C(CH3)(SiH3)CHCHCHCH]* → cyclo[C(CH3)(SiH2)CHCHCHCH]* + H*", "face": "HfSi(210)", "about": "Part of a network of reactions for the thermal atomic layer deposition of HfSi on itself. The slab was cut from the crystal at rev-vdW-DF2's lattice (a = 6.878, b = 3.778, c = 5.234 Å), and is 6.0 Å thick, with its lowest 42% of atoms held and Si outermost. In rev-vdW-DF2 it had the lowest surface energy of 39 endings of 9 low-index faces that aren't polar, each in its smallest cell, at chemical potentials midway between those of the film's equilibria with its two neighbouring solids. In rev-vdW-DF2's tests of this slab with Cl, CO and an adatom, a finer k-mesh than the energies' moved an energy of adsorption by up to 0.004 eV (0.2%), a wider cell (where the site was the same) by 0.009 eV (0.5%), and more held layers by 0.07 eV (4.1%), where the percentages are of those energies' mean size.", "method": "Plane-wave PAW DFT in our DFT code. rev-vdW-DF2 made the structures and vibrations, from starts that learned potentials proposed, and r²SCAN+rVV10, optB88-vdW and RPBE are single points on those structures. optB88-vdW is close kin to rev-vdW-DF2, so their agreement shows little, and RPBE has no dispersion, so it binds large fragments too weakly. A star marks what is adsorbed. Each fragment is alone in its cell on a clean face, where a film that grows is crowded and rough. Energies are electronic, with no zero-point energy unless they say so. The slab is Hf24Si24, with its lowest 20 atoms held, in a cell of 1.07 nm² by 25 Å, with a dipole correction. Its k-mesh is 2×2 shifted for structures and 3×3 for energies, which are extrapolated from a Gaussian smearing of 0.2 eV. Each energy had a search for lower electronic states. rev-vdW-DF2's also tested for a magnet, and the other methods have spin only where it found one. Wavenumbers are with the slab held still, so by the reduced mass the stretch of a bond to one of its atoms is too low, by up to about half where that atom is much the lighter. Reactants and products are each at their lowest found, and apart, from runs that aren't among those timed here. For a metal complex that any cycle doses, a whole silane, H2, O2, O3 and N2O, that is only among the forms in which it lands from the gas. Free molecules and solids were relaxed in rev-vdW-DF2 too, in cells and meshes of their own, and each method has one cutoff for them and the slab. Atoms count as bonded within 1.22 times the sum of their covalent radii plus 0.1 Å, and hollows of different stacking aren't told apart.", "search": "The learned potential PET-MAD began 18 scans and 40 guesses with the bonds half made, and refined the lowest, which it also tried at 24 other places. Another learned potential climbed from 32 copies of the lowest tops. DFT tried 4 of the lowest paths, and a lower one may exist. Moves between sites and conformers are taken to be faster than the step. One calculator jumped between all these structures, which is the likely cause of any warning on its trajectory's energy.", "known_errors": ["Against 15 barriers of small molecules on Ru, Rh, Ir and NiAl, derived from measurements (three are those of functionals that match molecular beams, one of them RPBE), the mean absolute error was 0.41 eV (46% of the mean size) in rev-vdW-DF2, 0.50 (55%) in r²SCAN+rVV10, 0.35 (39%) in optB88-vdW and 0.16 (18%) in RPBE. On average rev-vdW-DF2 put the 7 from the gas 0.56 eV (77%) too low, the 5 splittings on the surface 0.29 eV (31%) too low and the 3 recombinations 0.28 eV (22%) too high. In rev-vdW-DF2, 29 differences between them of over 0.2 eV (0.87 on average) were 58% off, and 86% had the right sign. So rev-vdW-DF2 missed our pass mark (0.2 eV and 25%, with differences under 50% off and 85% right in sign). RPBE met it. Trends between faces are barely tested. No measured case had a halogen, a precursor or a large ligand, or was on Mo or a silicide.", "A random 162 steps were searched again on PET-MAD alone, about three times as hard and from another seed. In rev-vdW-DF2 its top was over 0.1 eV lower (about 14% of a typical barrier) in 24, and that much higher in 11. Only 10 of the lower ones were converged saddles that lead to the products, and those were at most 0.5 eV lower.", "As a test of the program alone, VASP made r²SCAN+rVV10 single points on the same structures for 1099 steps of smaller fragments without spin. Its barriers differed from our DFT code's by a mean 0.004 eV (0.6% of their mean size), and by at most 0.03."], "outcome": "The top is a saddle that was converged on DFT's forces, with a negative curvature along its mode. DFT relaxations from its two sides gave the structures before and after it. Those could stop at 0.05 eV/Å, so either may be a shelf and no true minimum.", "top_above_the_reactants_eV": {"rev-vdW-DF2": 0.14, "r²SCAN+rVV10": 0.2, "optB88-vdW": 0.26, "RPBE": 0.48, "range": "0.34 eV, 126% of their mean size (0.12 eV without RPBE)"}, "top_above_the_free_molecule_eV": {"rev-vdW-DF2": -1.84, "r²SCAN+rVV10": -1.92, "optB88-vdW": -1.67, "RPBE": -0.08, "range": "1.84 eV, 134% of their mean size (0.25 eV without RPBE)", "signs": "agree"}, "reaction_energy_eV": {"rev-vdW-DF2": 0.07, "r²SCAN+rVV10": 0.14, "optB88-vdW": 0.18, "RPBE": 0.41, "range": "0.34 eV, 170% of their mean size (0.11 eV without RPBE)", "signs": "agree"}, "rates": {"about": "By transition-state theory, at kT/h over the highest in free energy of the top and the two sides, with no tunnelling, diffusion or count of equivalent paths. Where two fragments meet, a constant is per site, and is to be multiplied by both coverages. The adsorbate's atoms vibrate harmonically on a rigid slab, with imaginary modes and those under 50 cm⁻¹ raised to that, which understates the entropy of what is loosely bound.", "°C": [200, 300, 400], "forward": {"rev-vdW-DF2_zero_point_change_to_the_top_eV": -0.12, "rev-vdW-DF2_prefactor_over_the_top_at_300_°C_per_s": "1.6e+12", "log10_rate_constant_per_s": {"rev-vdW-DF2": [12.0, 12.0, 12.1], "r²SCAN+rVV10": [11.4, 11.5, 11.7], "optB88-vdW": [10.7, 11.0, 11.2], "RPBE": [8.4, 9.1, 9.6], "range": [3.6, 2.9, 2.5], "range_without_RPBE": [1.3, 1.0, 0.9]}}, "backward": {"rev-vdW-DF2_zero_point_change_to_the_top_eV": -0.04, "rev-vdW-DF2_prefactor_over_the_top_at_300_°C_per_s": "7.1e+12", "log10_rate_constant_per_s": {"rev-vdW-DF2": [12.5, 12.6, 12.7], "r²SCAN+rVV10": [12.6, 12.7, 12.7], "optB88-vdW": [12.4, 12.5, 12.6], "RPBE": [12.5, 12.6, 12.6], "range": [0.2, 0.2, 0.1], "range_without_RPBE": [0.2, 0.2, 0.1]}}, "from_the_gas": {"about": "Of an ideal gas that is trapped at every collision, and then either leaves or takes this step, on 15 sites a nm².", "collisions_per_site_and_s_at_10_Pa": [7700.0, 7000.0, 6400.0], "log10_chance_per_collision": {"rev-vdW-DF2": [0.0, 0.0, 0.0], "r²SCAN+rVV10": [0.0, 0.0, 0.0], "optB88-vdW": [0.0, 0.0, 0.0], "RPBE": [-4.6, -4.8, -5.0], "range": [4.6, 4.8, 5.0], "range_without_RPBE": [0.0, 0.0, 0.0]}}}, "in_rev-vdW-DF2": {"apart": {"cyclo[C(CH3)(SiH3)CHCHCHCH]*": "Si to 2 Hf and 1 Si; H to 1 Hf (×2); C to 1 Hf", "cyclo[C(CH3)(SiH2)CHCHCHCH]*": "Si to 2 Hf and 1 Si; H to 1 Hf; C to 1 Si; C to 2 Hf; C to 1 Hf (×2)", "H*": "H to 2 Hf"}, "along_the_path": {"before": {"eV_against_the_top_on_the_structures_mesh": -0.15, "parting_Si6–H9_Å": 1.66, "bonded": "Si to 2 Hf and 1 Si; H to 1 Hf (×2); C to 1 Hf; C to 2 Hf; C to 1 Si"}, "top": {"eV_against_the_top_on_the_structures_mesh": 0.0, "parting_Si6–H9_Å": 2.11, "bonded": "Si to 2 Hf and 1 Si; H to 1 Hf (×2); C to 1 Hf (×2); C to 2 Hf; C to 1 Si"}, "after": {"eV_against_the_top_on_the_structures_mesh": -0.14, "parting_Si6–H9_Å": 2.77, "bonded": "Si to 2 Hf and 1 Si; H to 1 Hf; H to 2 Hf; C to 1 Hf; C to 2 Hf; C to 1 Si"}}, "at_the_top": {"bonds_to_the_slab_Å": {"Si6–Hf(s)": [2.7, 3.0], "Si6–Si(s)": [2.71], "H8–Hf(s)": [2.08], "H9–Hf(s)": [1.95], "C10–Hf(s)": [2.85], "C12–Hf(s)": [2.42], "C14–Hf(s)": [2.6, 2.68], "C16–Si(s)": [1.94]}, "own_bonds_Å": {"C1–C5": 1.54, "C5–Si6": 1.95, "Si6–H7": 1.5, "Si6–H8": 1.64, "C5–C10": 1.52, "C10–C12": 1.39, "C12–C14": 1.45, "C5–C16": 1.55, "C14–C16": 1.53}, "bader_charge_e": -1.74, "bader_charges_e": {"C1": 0.02, "C5": -0.55, "Si6": 1.62, "C10": -0.11, "C12": -0.19, "C14": -0.36, "C16": -0.57}, "work_function_eV": {"clean": 4.4, "with_it": 4.05}, "d_band_centre_of_the_bonded_atoms_when_clean_eV": 1.42, "largest_move_of_a_slab_atom_Å": 0.2, "wavenumbers_cm-1": "630i 89 92 135 165 207 229 245 281 302 321 357 439 489 534 572 617 700 705 741 769 783 788 835 873 882 925 973 997 1025 1067 1088 1120 1159 1182 1210 1314 1349 1392 1431 1434 1440 1451 2072 2909 2917 2981 2983 2997 3045 3092", "structure_Å": "C1 0.00 0.00 3.99; H2 -0.74 0.58 4.57; H3 0.98 0.48 4.12; H4 0.05 -1.01 4.43; C5 -0.39 -0.07 2.50; Si6 -0.29 1.66 1.62; H7 -0.56 2.78 2.59; H8 1.34 1.82 1.63; H9 -2.23 1.99 0.87; C10 -1.70 -0.81 2.35; H11 -2.65 -0.43 2.73; C12 -1.48 -2.14 2.02; H13 -2.24 -2.93 2.10; C14 -0.15 -2.34 1.48; H15 0.36 -3.29 1.69; C16 0.54 -0.99 1.67; H17 1.58 -1.03 2.02; Hf(s) -1.40 1.60 -0.85; Hf(s) 1.96 1.87 -0.36; Si(s) 0.37 -0.30 -0.14; Hf(s) -1.94 -1.76 -0.33; Hf(s) 0.96 -3.09 -0.84"}}, "run_times": ["a search for a fragment's poses with the learned potential PET-MAD (65 atoms): 904 s on 16 vCPUs (Intel Xeon).", "a search for a step's saddles with the learned potential PET-MAD (65 atoms): 396 s on 16 vCPUs (AMD EPYC).", "rev-vdW-DF2 search for a saddle and its ends in our DFT code, with the learned potential PET-MAD choosing the steps, 2 runs (65 atoms): 569 to 823 s each on 16 vCPUs (Intel Xeon).", "rev-vdW-DF2 relaxation of a slab in our DFT code (48 atoms): 69 s on 16 vCPUs (Intel Xeon).", "rev-vdW-DF2 single point on a slab in our DFT code, with a search for lower electronic states, 3 runs (48 to 65 atoms): 46 to 207 s each on 16 vCPUs (AMD EPYC).", "r²SCAN+rVV10 single point on a slab in our DFT code, with a search for lower electronic states, 2 runs (48 to 65 atoms): 94 to 165 s each on 16 vCPUs (AMD EPYC).", "optB88-vdW single point on a slab in our DFT code, with a search for lower electronic states, 2 runs (48 to 65 atoms): 55 to 61 s each on 16 vCPUs (AMD EPYC, Intel Xeon).", "RPBE single point on a slab in our DFT code, with a search for lower electronic states, 2 runs (48 to 65 atoms): 33 s each on 16 vCPUs (AMD EPYC).", "searches for saddles and their ends with a learned potential, and not DFT (65 atoms): 17 s on one shared H100.", "rev-vdW-DF2 force constants of an adsorbate by finite differences in our DFT code, 3 runs (65 atoms): 434 to 1,873 s each on 16 vCPUs (AMD EPYC, Intel Xeon)."]}